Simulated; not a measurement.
{"formula": "Mg14MnCrO16", "space_group": "Pmmm", "property": "Bader charges", "method": {"name": "r²SCAN+U (U = 1.7 eV on Mn and 1 eV on Cr), with Bader's analysis of the density", "program": "our DFT code", "known_error": "In our tests on over 100 crystals, our DFT code's and VASP's mean charges of an element differed by 0.01 e in the median, and by about 0.3 e at most, in perchlorates, where our DFT code's match a calculation with all the electrons."}, "notes": ["Sites are numbered by element in the order of the structure's list, and are given only where an element's atoms differ by 0.05 e or more.", "A Bader charge is not an oxidation state: in a salt it's usually smaller, and in an alloy it also counts how the atoms share the space.", "Our own script averages the atoms' charges, and gives any maximum of the density on a bond between two like atoms of a non-metal or metalloid to those atoms.", "The remaining notes are on the crystal's structure and ground state.", "In our tests on oxides, the gap in r²SCAN with a U missed measured ones by 0.5 eV on average, and was about as often too wide as too narrow.", "r²SCAN+U can choose the wrong magnetic order, or give one to a crystal that really has none."], "caution": "The crystal's structure or ground state is in some doubt; see the notes after the results.", "structure": {"cell": {"a": 4.22, "b": 8.42, "c": 8.57}, "sites": [["Mg", "1a", 0, 0, 0], ["Mg", "1e", 0, 0.5, 0], ["Mg", "2o", 0.5, 0.2501, 0], ["Mg", "2p", 0.5, 0.2518, 0.5], ["Mg", "2s", 0.5, 0, 0.2474], ["Mg", "2t", 0.5, 0.5, 0.2461], ["Mg", "4u", 0, 0.252, 0.2464], ["Mn", "1c", 0, 0, 0.5], ["Cr", "1g", 0, 0.5, 0.5], ["O", "1b", 0.5, 0, 0], ["O", "1d", 0.5, 0, 0.5], ["O", "1f", 0.5, 0.5, 0], ["O", "1h", 0.5, 0.5, 0.5], ["O", "2m", 0, 0.2478, 0], ["O", "2n", 0, 0.257, 0.5], ["O", "2q", 0, 0, 0.2438], ["O", "2r", 0, 0.5, 0.2346], ["O", "4v", 0.5, 0.2498, 0.2512]], "relaxed_in": "r²SCAN+U (U = 1.7 eV on Mn and 1 eV on Cr)", "starting_structure": "a calculated one from the Materials Project"}, "values": {"mean_charges_e": {"Mg": 1.74, "Mn": 1.47, "Cr": 1.41, "O": -1.71}, "charges_of_unlike_sites_e": {"O1": -1.74, "O2": -1.64, "O3": -1.74, "O4": -1.63, "O5": -1.74, "O6": -1.63, "O7": -1.7, "O8": -1.71, "O9": -1.74}, "mean_basin_volumes_Å3": {"Mg": 4.5, "Mn": 9.0, "Cr": 9.2, "O": 14.0}}, "ground_state": {"method": "r²SCAN+U", "program": "our DFT code", "energy_above_hull_meV_per_atom": 47, "magnetic_order": "antiferromagnetic"}, "notes_on_the_results": {"notes": ["The remaining notes are on the crystal's structure and ground state.", "The lowest calculated mixture of competing phases rests on the fitted energy of Mn, with which that metal's compounds are usually off by 0.1 eV for each of its atoms, and seldom by over 0.3. Alloys and other metal-rich compounds of Mn are left out in r²SCAN+U, and one of them might lower the mixture.", "In rougher runs, whose k-points may differ, another magnetic order lies only 0.2 meV per Mn or Cr atom below the one that is given, and has a gap in r²SCAN+U that is about 0.5 eV narrower."]}, "run_times": {"this_property": ["Our DFT code, r²SCAN+U single point with Bader charges (64 atoms, 96 k-points, spin-polarised): 89 s on 16 vCPUs (AMD EPYC)."]}}